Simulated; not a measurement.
{"formula": "Bi2O3", "space_group": "P31c", "property": "refractive index and optical absorption", "method": {"name": "r²SCAN by independent particles, moved to HSE06's gap, without excitons, local fields, phonons or spin–orbit coupling", "program": "dft", "known_error": "In our tests on 54 crystals with direct gaps over 1.2 eV, it missed the refractive index measured below the gap by 3% on average, while Abbe numbers were about a quarter too high, and absorption near the edge was often only half the measured."}, "notes": ["If p, d or f levels of Bi form a band edge, spin–orbit coupling mixes them, which can shrink the spread between polarisations.", "The onsets share the error of HSE06's gap. In our tests on 150 semiconductors to which it gave 1 to 4 eV, HSE06 missed the measured gap by 0.3 eV on average, and was up to about 1 eV too narrow in ionic ones.", "The remaining notes are on the crystal's structure and ground state.", "With spin–orbit coupling a gap in r²SCAN is usually too narrow, so it needn't be nearer the real one than the gap without."], "caution": "Some of these results are doubtful; see the notes after them.", "structure": {"cell": {"a": 7.803, "c": 6.087}, "sites": [["Bi", "2b", "1/3", "2/3", 0], ["Bi", "6c", 0.1435, 0.3413, 0.4979], ["O", "6c", 0.0807, 0.4922, 0.8005], ["O", "6c", 0.116, 0.867, 0.1173]], "relaxed_in": "r²SCAN", "starting_structure": "a calculated one from the Materials Project"}, "values": {"refractive_index_at_long_wavelengths": 2.48, "electronic_permittivity": 6.13, "refractive_index_at_589_nm": 2.62, "refractive_index_at_589_nm_by_polarisation": {"across c": 2.61, "along c": 2.65}, "birefringence_at_long_wavelengths": 0.021, "birefringence_at_589_nm": 0.032, "abbe_number": null, "onset_of_direct_absorption_at_1_per_μm_eV": 2.79, "onset_above_band_gap_eV": 0.16, "onset_of_direct_absorption_at_10_per_μm_eV": 3.66, "direct_absorption_at_589_nm_per_μm": 0, "efficiency_of_an_ideal_solar_cell_0.5_μm_thick_by_direct_absorption_percent": 7.2}, "measured": ["Measured on Bi2O3 (monoclinic, P21/c): refractive index 2.45 (at 589 nm, only one index listed).", "Measured on Bi2O3 (P21/c): refractive index 2.45 (at 589 nm).", "Measured on Bi2O3 (cubic): refractive index 2.42 (at 589 nm).", "Measured on Bi2O3 (α, P21/c): refractive index 2.43 (at 589 nm)."], "ground_state": {"method": "r²SCAN", "program": "dft", "energy_above_hull_meV_per_atom": 35, "magnetic_order": "none"}, "notes_on_the_results": {"notes": ["Every transition is moved up by 0.52 eV, which makes the least direct gap 2.63 eV, as in HSE06. That is also its band gap.", "The transition across r²SCAN's least direct gap, at Γ, is allowed: its Kane energy 2|p|²/m is 1.28 eV, as a mean over polarisations (0.00 across c and 3.9 along c).", "Some polarisation reaches 1 per μm at 2.65 eV, and at 3.07 eV all of them do, a spread of 0.42 eV. By axis, it is first reached at 3.07 eV across c and 2.65 eV along c.", "Up to 10 eV, the mean ε₂, smoothed, has peaks of 8.8 at 5.3 eV, 8.3 at 6.1 eV and 8.0 at 7.3 eV.", "The mean index rises by 0.1391 from 656 to 486 nm, for an Abbe number of 11.7, which doesn't count, since the crystal absorbs at or near those wavelengths.", "Sunlight (AM1.5G) offers 4.7 mA/cm² above the band gap of 2.63 eV, of which a film 500 nm thick on a mirror, with no reflection at its front, absorbs 3.4. With only the radiative loss of a perfect absorber with that gap, a film's efficiency would be 7.2%.", "Spin–orbit coupling, which is left out, narrows the least direct gap by 0.12 eV, and may move the onsets by as much.", "The remaining notes are on the crystal's structure and ground state.", "The crystal lies 35 meV per atom above another structure of this formula, a measured one (COD 1526458) in space group P2_1/c.", "Without spin–orbit coupling, a wide gap in r²SCAN of an oxide of Bi is typically within about 10% of the measured edge of absorption."]}, "run_times": {"this_property": ["HSE06 single point with band energies (20 atoms, 36 k-points, bands at 1 k-point): 52 s on 16 vCPUs (AMD EPYC).", "r²SCAN single point with independent-particle optics, 2 runs (20 atoms, 80 k-points): 32 s (1 k-point for the optics, 30 empty bands) and 11 min (66 empty bands) on 4 vCPUs (AMD EPYC).", "Together these used 60 vCPU-minutes."]}}